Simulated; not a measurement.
{"formula": "Ba2AlV2F11", "space_group": "P3_2", "property": "orbital make-up of the electronic states", "method": {"name": "r²SCAN+U (U = 1 eV on V), with Löwdin's projections of the states", "program": "our DFT code", "known_error": "In our tests on eleven compounds of Cr to Ni, VASP's U, which acts on other orbitals than our DFT code's, gave the d states 1 to 9 points more of the valence edge, in one made the lowest empty state another band's, and moved the d states' centre up by up to 0.4 eV and the anion's p down by up to 0.6 in the five where those were compared, while another choice of orbitals often changes a share by 10 to 60% of itself."}, "notes": ["Our DFT code projects the states on free atoms' orbitals, made orthogonal by Löwdin's method, and our own script averages over energy, so counts and shares are approximate.", "A shell's centre is the mean energy of the middle 80% of its filled states, over all its element's atoms, and its marks are the means around their 10% and 90% points. Its count includes its share of the bonds, so a formally empty shell has one too.", "What a shell has below the lowest energy that is counted, as in the 2s bands of N, O and F, is left out, so its count can be short.", "Energies are from the valence-band top, and states are counted down to −12 eV, or −17 for Ba 5p. A shell may have gaps between its marks, so its centre is a mean and needn't be a level. Weight in a distant band can pull a mark far out, and the centre too.", "The U lowers the filled states of the shell that it acts on and raises the empty ones, so these figures depend on its size.", "The shares of the highest filled and the lowest empty state are means over any states that are degenerate with them. Those within 0.3 eV can differ, since a flatter band nearby can outweigh that state.", "The rest of the states lies in shells that aren't named, such as most elements' outer s, or in no orbital, as between the atoms. At the lowest empty state it is so large that the named shells are a poor description. Most metals' empty p shells aren't projected on, so their neighbours' counts and shares take in part of that weight.", "The empty d shell of Ba is projected on for the shares, and not for the counts.", "The d shell of Ba is wide enough to take in part of the neighbours' states, so its weight in the filled states can be too high.", "These states are calculated without spin–orbit coupling, which would split Ba 5p.", "The remaining notes are on the crystal's structure and ground state.", "In our tests on five chlorides and bromides, the gap in r²SCAN with a U was up to 1.5 eV too narrow. We have tested no fluoride, whose gap may be several eV too narrow.", "r²SCAN+U can choose the wrong magnetic order, or give one to a crystal that really has none."], "values": {"filled_shells": {"Ba 5p": {"electrons_per_atom": 5.9, "centre_eV": -13.09, "lower_mark_eV": -13.3, "upper_mark_eV": -11.9}, "Al 3p": {"electrons_per_atom": 0.5, "centre_eV": -8.04, "lower_mark_eV": -8.7, "upper_mark_eV": -6.4}, "V 3d": {"electrons_per_atom": 3.4, "centre_eV": -1.02, "lower_mark_eV": -6.5, "upper_mark_eV": -0.1}, "F 2p": {"electrons_per_atom": 5.7, "centre_eV": -6.28, "lower_mark_eV": -8.1, "upper_mark_eV": -5.0}}, "shares_within_0.3_eV_of_the_valence_band_top_percent": {"V 3d": 90, "F 2p": 9, "the rest": 1}, "shares_within_0.3_eV_of_the_conduction_band_bottom_percent": {"V 3d": 70, "F 2p": 5, "Ba 5d": 3, "Al 3p": 1, "the rest": 21}, "shares_of_the_highest_filled_state_percent": {"V 3d": 89, "F 2p": 10, "the rest": 1}, "shares_of_the_lowest_empty_state_percent": {"V 3d": 39, "F 2p": 3, "Ba 5d": 1, "Al 3p": 1, "the rest": 56}}, "structure": {"cell": {"a": 7.365, "c": 14.222}, "sites": [["Ba", "3a", 0.0089, 0.1352, 0], ["Ba", "3a", 0.1604, 0.5201, 0.5319], ["Al", "3a", 0.4977, 0.1667, 0.1271], ["V", "3a", 0.0125, 0.6747, 0.1193], ["V", "3a", 0.4406, 0.1542, 0.6111], ["F", "3a", -0.0124, 0.6011, 0.258], ["F", "3a", 0.0236, 0.7571, 0.9795], ["F", "3a", 0.1021, 0.4226, 0.8353], ["F", "3a", 0.135, 0.0317, 0.8225], ["F", "3a", 0.1465, 0.3552, 0.309], ["F", "3a", 0.1517, 0.5061, 0.0809], ["F", "3a", 0.2959, 0.2314, 0.1358], ["F", "3a", 0.4334, 0.0722, 0.0137], ["F", "3a", 0.4143, 0.2658, 0.469], ["F", "3a", 0.548, 0.225, 0.7568], ["F", "3a", 0.5462, 0.2362, 0.2503]], "relaxed_in": "r²SCAN+U (U = 1 eV on V)", "starting_structure": "a calculated one from the Materials Project"}, "ground_state": {"method": "r²SCAN+U", "program": "our DFT code", "energy_above_hull_meV_per_atom": 44, "magnetic_order": "ferrimagnetic"}, "notes_on_the_results": {"notes": ["The highest energy at which Ba 5p holds most of the states is −12.86 eV, and the next band begins 3.30 eV above that.", "The remaining notes are on the crystal's structure and ground state.", "Its opposed V moments are equal, as in an antiferromagnet, and it counts as ferrimagnetic only because no symmetry relates their sites."]}, "run_times": {"this_property": ["Our DFT code, r²SCAN+U single point with density of states, 2 runs (48 atoms, 48 k-points, 324-point k-mesh for the density of states, spin-polarised): 8.8 min each on 16 vCPUs (AMD EPYC).", "Of these, the runs added for the analysis of the shells (methods run: r²SCAN+U) used 2.4 vCPU-hours.", "Of these, the runs added for the analysis of the band edges (methods run: r²SCAN+U) used 2.3 vCPU-hours.", "A calculation may also rest on runs that weren't added for it."]}}